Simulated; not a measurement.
{"case": "B in place of Al or Ga at the interface of AlN on GaN(0001)", "method": "The results below are calculated by density functional theory, and not measured. Each follows the name of its functional. The learned potential PET-MAD relaxed 71 starting structures. From its lowest and forms found in other regions, r²SCAN in our DFT code (PAW, 500 eV, Gaussian smearing of 0.1 eV) relaxed 9 to 0.02 eV/Å on a shifted 4×4 k-mesh, and gave the listed sites' values on 8×8. The cell keeps the clean superlattice's size. HSE06, also in our DFT code, ran on the whole cell at r²SCAN's structures. Its value is its difference from r²SCAN on 4×4, added to r²SCAN's. Taking that on 3×3 instead moves the energies and shifts that are given by up to 0.01 eV. Band edges are the bulk crystal's in the same functional, placed in the cell by the potential at its atoms. For the lower density, only each region's lowest site, and any undistorted rival of a distorted one, were relaxed again by r²SCAN in a wider cell, with spin where they had it and values on 3×3. The meshes leave a change of under about 0.03 eV between the densities unresolved. A site has spin only where a moment is given. Nothing has spin–orbit coupling.", "check_against_measurements": "Eight partition energies, of B, P and As between Si or Ge and SiGe and of Be and Zn at junctions on GaAs and InP, were compared with values worked out from measured concentrations, after scaling to the measured alloy where that differed. r²SCAN had the preferred side right in all eight and missed them by 0.05 eV (root mean square), and HSE06 by 0.07 eV, against 0.12 eV for guessing no preference. Arsenic was tested only against Ge, and the values on Si are means over two ordered alloys, of which that with 25% Ge gave P no preference. No measurement tested the segregation energies to the interface itself, the shifts, the offsets, any interstitial, any other dopant or host, or any other sort of junction.", "numerical_checks": "In 13 cases at such junctions, r²SCAN single points in VASP came within 0.02 eV of our DFT code's for one segregation energy each and any shift, and a finer k-mesh moved those by up to 0.02 eV. A longer search found no lower site for that energy. In eight more, with Li, Na, Cu, Br, Tl, Pb, Sc and Cd, r²SCAN in VASP came within 0.03 eV.", "limits": "This is one ordered interface at 0 K, with one dopant atom in each cell. It has no steps, dislocations, vacancies, clusters or second phases, which can dominate a real sample, and nothing tests whether so much of the dopant would dissolve.", "interface": "Calculated figures here are r²SCAN's, unless another method is named. The cell is a coherent (0001) superlattice of 23 Å of GaN and 22 Å of AlN, in the wurtzite structure, at r²SCAN's lattice constant of GaN (a = 3.183 Å). The AlN is stretched by 2.4% in the plane. The two interfaces have opposite polarisation charges, and the doped one, in the cell's middle, has the AlN on the Ga-polar face. In the clean cell no carriers screen those charges, so an electron's energy changes by −0.52 eV/nm upwards through the GaN and by +0.58 through the AlN. These fields depend on the layers' thicknesses, and a dopant's carriers can screen them. The atoms and the period were relaxed in r²SCAN from the ideal lattice's sites. No intermixed or stepped interface was tried, and there are no dislocations.", "definitions": "The segregation energy is that of the cell with B on the lowest site found at the interface, less that with it on the lowest found in one side's interior, both in place of Al or Ga. It is negative where the dopant prefers the interface, which reaches from about 3.8 Å under the boundary to 2.5 Å over it. The boundary is the height at which GaN, below, meets AlN. The energies in sites count from that lowest site at the interface. Every cell is neutral and has one dopant, so in an interior too the dopants form a sheet. Its carriers can pass to the other side, 1 to 2 nm away, so that reference isn't a bulk crystal's at a set Fermi level. The shift is the rise that the dopant gives to the bands of AlN against those of GaN, from the electrostatic potential at each side's deep atoms, followed along its slope to the boundary. Only one of the cell's two interfaces is doped. An offset is the edge of AlN less that of GaN. Sites that replace different atoms are compared at the chemical potentials that the crystals GaN and AlN set. It wasn't tried in place of N or as an interstitial, where it may lie lower.", "warnings": ["Some of these results are doubtful; see the notes after them."], "dopant_density_in_1e14_per_cm2": 2.85, "segregation_energy_eV": {"from the interior of GaN": {"r2SCAN": 0.0, "HSE06": 0.0}, "from the interior of AlN": {"r2SCAN": -0.14, "HSE06": -0.12}}, "band_offset_shift_eV": {"r2SCAN": null, "HSE06": null}, "lowest_site_at_the_interface": {"relaxed_in": "r2SCAN", "place": "the third atomic layer of GaN", "sort": "in place of Ga", "height_over_the_boundary_A": -3.5, "neighbours": "4 N at 1.63 to 1.72 Å", "replaces_atom": 61}, "partition_energy_eV": {"inside AlN less inside GaN": {"r2SCAN": 0.14, "HSE06": 0.11}}, "band_offsets_eV": {"r2SCAN": {"clean": {"valence": -0.5, "conduction": 1.51}}, "HSE06": {"clean": {"valence": -0.48, "conduction": 1.39}}}, "at_a_lower_density_in_r2SCAN": {"dopant_density_in_1e14_per_cm2": 0.71, "segregation_energy_eV": {"from the interior of GaN": 0.0, "from the interior of AlN": -0.53}, "band_offset_shift_eV": 0.03, "neighbours_at_the_interface": "4 N at 1.66 to 1.68 Å"}, "sites": [{"relaxed_in": "r2SCAN", "place": "the interior of GaN", "sort": "in place of Ga", "height_over_the_boundary_A": -11.3, "neighbours": "4 N at 1.63 to 1.72 Å", "replaces_atom": 37, "counts_as_the_interface": false, "energy_eV": {"r2SCAN": 0.0, "HSE06": 0.0}}, {"relaxed_in": "r2SCAN", "place": "the fifth atomic layer of GaN", "sort": "in place of Ga", "height_over_the_boundary_A": -6.1, "neighbours": "4 N at 1.63 to 1.72 Å", "replaces_atom": 53, "counts_as_the_interface": false, "energy_eV": {"r2SCAN": 0.0}}, {"relaxed_in": "r2SCAN", "place": "the third atomic layer of GaN", "sort": "in place of Ga", "height_over_the_boundary_A": -3.5, "neighbours": "4 N at 1.63 to 1.72 Å", "replaces_atom": 61, "counts_as_the_interface": true, "energy_eV": {"r2SCAN": 0.0, "HSE06": 0.0}, "band_offset_shift_eV": {"r2SCAN": null, "HSE06": null}}, {"relaxed_in": "r2SCAN", "place": "the first atomic layer of GaN", "sort": "in place of Ga", "height_over_the_boundary_A": -0.9, "neighbours": "4 N at 1.62 to 1.73 Å", "replaces_atom": 69, "counts_as_the_interface": true, "energy_eV": {"r2SCAN": 0.0, "HSE06": 0.0}, "band_offset_shift_eV": {"r2SCAN": null, "HSE06": null}}, {"relaxed_in": "r2SCAN", "place": "the second atomic layer of AlN", "sort": "in place of Al", "height_over_the_boundary_A": 1.6, "neighbours": "4 N at 1.58 to 1.77 Å", "replaces_atom": 77, "counts_as_the_interface": true, "energy_eV": {"r2SCAN": 0.28}, "band_offset_shift_eV": {"r2SCAN": null}}, {"relaxed_in": "r2SCAN", "place": "the second atomic layer of AlN", "sort": "in place of Al", "height_over_the_boundary_A": 1.7, "neighbours": "3 N at 1.53 to 1.55 Å", "replaces_atom": 77, "moved_off_that_site_A": 0.5, "counts_as_the_interface": true, "energy_eV": {"r2SCAN": 0.12}, "band_offset_shift_eV": {"r2SCAN": null}}, {"relaxed_in": "r2SCAN", "place": "the interior of AlN", "sort": "in place of Al", "height_over_the_boundary_A": 11.5, "neighbours": "4 N at 1.57 to 1.78 Å", "replaces_atom": 109, "counts_as_the_interface": false, "energy_eV": {"r2SCAN": 0.36}}, {"relaxed_in": "r2SCAN", "place": "the interior of AlN", "sort": "in place of Al", "height_over_the_boundary_A": 11.6, "neighbours": "3 N at 1.53 to 1.55 Å", "replaces_atom": 109, "moved_off_that_site_A": 0.5, "counts_as_the_interface": false, "energy_eV": {"r2SCAN": 0.14, "HSE06": 0.12}}], "change_in_an_electrons_potential_energy": {"about": "In r²SCAN, with the dopant on that lowest site: the median over the other atoms in slices of 4 Å, against the deep atoms of GaN.", "height_over_the_boundary_A": [-22, -18, -14, -10, -6, -2, 2, 5, 10, 14, 18, 21], "eV": [-0.02, -0.02, -0.01, 0.0, 0.0, 0.01, 0.04, 0.03, 0.01, 0.0, -0.02, -0.03]}, "why_null": ["For r²SCAN's shift, HSE06's shift and a shift in sites: the doped cell has a partly filled band or bent bands, so that the shift depends on where it's read."], "structures": {"about": "Cartesian positions in Å, both relaxed in r²SCAN. The doped one has the lowest site at the interface, and began from PET-MAD's relaxed structure. Atoms count from 1.", "cell": [[6.3656, 0.0, 0.0], [-3.1828, 5.5127, 0.0], [0.0, 0.0, 45.472]], "boundary_z": 23.05, "clean": ["N 0.000 1.838 0.713", "N -1.592 4.595 0.713", "N 3.182 1.838 0.712", "N 1.591 4.595 0.713", "Ga 1.591 0.920 1.349", "Ga -0.001 3.676 1.349", "Ga 4.774 0.920 1.349", "Ga 3.182 3.676 1.349", "N 1.591 0.919 3.311", "N -0.001 3.676 3.312", "N 4.774 0.919 3.312", "N 3.182 3.676 3.312", "Ga -0.001 1.838 3.937", "Ga -1.592 4.595 3.937", "Ga 3.182 1.838 3.937", "Ga 1.591 4.594 3.937", "N -0.001 1.838 5.900", "N -1.592 4.594 5.900", "N 3.182 1.838 5.900", "N 1.591 4.594 5.900", "Ga 1.591 0.919 6.526", "Ga -0.001 3.676 6.526", "Ga 4.774 0.919 6.526", "Ga 3.182 3.676 6.526", "N 1.591 0.919 8.490", "N -0.001 3.676 8.490", "N 4.774 0.919 8.490", "N 3.182 3.676 8.490", "Ga -0.001 1.838 9.115", "Ga -1.592 4.594 9.115", "Ga 3.182 1.838 9.115", "Ga 1.591 4.594 9.115", "N -0.001 1.838 11.079", "N -1.592 4.594 11.079", "N 3.182 1.838 11.079", "N 1.591 4.594 11.079", "Ga 1.591 0.919 11.705", "Ga -0.001 3.676 11.705", "Ga 4.773 0.919 11.705", "Ga 3.182 3.676 11.705", "N 1.590 0.919 13.668", "N -0.001 3.676 13.668", "N 4.773 0.919 13.668", "N 3.182 3.676 13.668", "Ga -0.001 1.838 14.294", "Ga -1.593 4.594 14.294", "Ga 3.182 1.838 14.294", "Ga 1.590 4.594 14.294", "N -0.001 1.838 16.258", "N -1.593 4.594 16.258", "N 3.182 1.838 16.258", "N 1.590 4.594 16.258", "Ga 1.590 0.919 16.884", "Ga -0.001 3.675 16.884", "Ga 4.773 0.919 16.884", "Ga 3.181 3.675 16.884", "N 1.590 0.919 18.848", "N -0.001 3.675 18.848", "N 4.773 0.919 18.848", "N 3.181 3.675 18.848", "Ga -0.001 1.838 19.473", "Ga -1.593 4.594 19.473", "Ga 3.181 1.837 19.473", "Ga 1.590 4.594 19.473", "N -0.001 1.837 21.437", "N -1.593 4.594 21.437", "N 3.181 1.837 21.437", "N 1.590 4.594 21.437", "Ga 1.590 0.919 22.066", "Ga -0.001 3.675 22.065", "Ga 4.773 0.918 22.066", "Ga 3.181 3.675 22.066", "N 1.590 0.918 24.035", "N -0.002 3.675 24.034", "N 4.773 0.918 24.034", "N 3.181 3.675 24.034", "Al -0.002 1.837 24.591", "Al -1.593 4.594 24.591", "Al 3.181 1.837 24.591", "Al 1.590 4.594 24.591", "N -0.001 1.837 26.488", "N -1.593 4.593 26.489", "N 3.181 1.837 26.489", "N 1.590 4.593 26.488", "Al 1.590 0.918 27.055", "Al -0.001 3.675 27.055", "Al 4.773 0.918 27.055", "Al 3.182 3.675 27.055", "N 1.590 0.918 28.951", "N -0.001 3.675 28.951", "N 4.773 0.918 28.951", "N 3.182 3.675 28.951", "Al -0.001 1.837 29.517", "Al -1.592 4.594 29.517", "Al 3.182 1.837 29.517", "Al 1.590 4.594 29.517", "N -0.001 1.837 31.413", "N -1.592 4.594 31.413", "N 3.182 1.837 31.413", "N 1.590 4.594 31.413", "Al 1.591 0.919 31.979", "Al -0.001 3.675 31.979", "Al 4.773 0.919 31.979", "Al 3.182 3.675 31.978", "N 1.591 0.919 33.874", "N -0.001 3.675 33.874", "N 4.774 0.919 33.874", "N 3.182 3.675 33.874", "Al -0.001 1.838 34.440", "Al -1.592 4.594 34.440", "Al 3.182 1.838 34.440", "Al 1.591 4.594 34.440", "N -0.001 1.838 36.336", "N -1.592 4.594 36.336", "N 3.182 1.838 36.336", "N 1.591 4.594 36.336", "Al 1.591 0.919 36.902", "Al -0.001 3.676 36.902", "Al 4.774 0.919 36.902", "Al 3.182 3.676 36.902", "N 1.591 0.920 38.798", "N -0.001 3.676 38.798", "N 4.774 0.919 38.798", "N 3.182 3.676 38.798", "Al -0.001 1.838 39.364", "Al -1.592 4.595 39.364", "Al 3.182 1.838 39.364", "Al 1.591 4.595 39.364", "N -0.001 1.838 41.260", "N -1.592 4.595 41.260", "N 3.182 1.838 41.260", "N 1.591 4.595 41.260", "Al 1.591 0.919 41.826", "Al -0.001 3.676 41.826", "Al 4.774 0.919 41.826", "Al 3.182 3.676 41.826", "N 1.591 0.920 43.722", "N -0.001 3.676 43.722", "N 4.774 0.920 43.722", "N 3.182 3.676 43.722", "Al 0.000 1.838 44.286", "Al -1.592 4.595 44.286", "Al 3.182 1.838 44.286", "Al 1.591 4.595 44.287"], "doped": ["N -0.001 1.838 0.734", "N -1.593 4.595 0.735", "N 3.182 1.838 0.735", "N 1.590 4.595 0.735", "Ga 1.590 0.920 1.377", "Ga -0.001 3.676 1.377", "Ga 4.773 0.920 1.377", "Ga 3.182 3.676 1.377", "N 1.590 0.919 3.343", "N -0.001 3.676 3.343", "N 4.773 0.919 3.343", "N 3.182 3.676 3.343", "Ga -0.001 1.838 3.974", "Ga -1.592 4.595 3.974", "Ga 3.182 1.838 3.974", "Ga 1.590 4.595 3.974", "N -0.001 1.838 5.941", "N -1.592 4.594 5.941", "N 3.181 1.838 5.941", "N 1.590 4.595 5.941", "Ga 1.590 0.919 6.573", "Ga -0.001 3.676 6.572", "Ga 4.773 0.919 6.573", "Ga 3.182 3.676 6.571", "N 1.591 0.919 8.540", "N -0.001 3.676 8.540", "N 4.773 0.919 8.540", "N 3.182 3.676 8.537", "Ga -0.001 1.838 9.171", "Ga -1.594 4.594 9.170", "Ga 3.182 1.840 9.170", "Ga 1.592 4.594 9.170", "N -0.001 1.838 11.139", "N -1.595 4.593 11.137", "N 3.182 1.841 11.138", "N 1.593 4.593 11.137", "Ga 1.593 0.918 11.766", "Ga -0.001 3.678 11.765", "Ga 4.771 0.918 11.766", "Ga 3.182 3.675 11.780", "N 1.595 0.916 13.730", "N -0.001 3.680 13.730", "N 4.769 0.916 13.729", "N 3.182 3.675 13.757", "Ga -0.001 1.838 14.338", "Ga -1.584 4.598 14.378", "Ga 3.182 1.828 14.378", "Ga 1.582 4.598 14.378", "N -0.001 1.837 16.278", "N -1.577 4.602 16.356", "N 3.182 1.819 16.356", "N 1.575 4.602 16.355", "Ga 1.552 0.940 16.985", "Ga -0.001 3.630 16.985", "Ga 4.811 0.940 16.984", "Ga 3.182 3.675 16.924", "N 1.404 1.027 18.965", "N -0.001 3.458 18.965", "N 4.959 1.026 18.965", "N 3.182 3.675 18.865", "B -0.001 1.838 19.533", "Ga -1.610 4.584 19.485", "Ga 3.182 1.857 19.485", "Ga 1.608 4.584 19.485", "N -0.001 1.837 21.159", "N -1.597 4.592 21.425", "N 3.182 1.842 21.426", "N 1.594 4.592 21.425", "Ga 1.565 0.933 21.970", "Ga -0.002 3.647 21.969", "Ga 4.798 0.933 21.970", "Ga 3.182 3.675 22.043", "N 1.576 0.927 23.951", "N -0.002 3.658 23.951", "N 4.787 0.927 23.951", "N 3.181 3.675 23.995", "Al -0.002 1.837 24.543", "Al -1.590 4.596 24.517", "Al 3.181 1.834 24.517", "Al 1.587 4.596 24.517", "N -0.002 1.837 26.437", "N -1.589 4.596 26.421", "N 3.181 1.832 26.422", "N 1.585 4.596 26.422", "Al 1.591 0.918 27.002", "Al -0.002 3.677 27.001", "Al 4.770 0.917 27.001", "Al 3.181 3.675 26.988", "N 1.590 0.918 28.901", "N -0.002 3.676 28.900", "N 4.771 0.918 28.901", "N 3.180 3.675 28.892", "Al -0.002 1.838 29.471", "Al -1.595 4.593 29.471", "Al 3.180 1.839 29.471", "Al 1.590 4.594 29.471", "N -0.002 1.838 31.372", "N -1.594 4.594 31.372", "N 3.180 1.838 31.372", "N 1.590 4.594 31.372", "Al 1.589 0.919 31.944", "Al -0.002 3.675 31.944", "Al 4.772 0.919 31.944", "Al 3.180 3.675 31.945", "N 1.589 0.919 33.844", "N -0.002 3.676 33.844", "N 4.772 0.919 33.844", "N 3.180 3.675 33.845", "Al -0.002 1.838 34.417", "Al -1.594 4.594 34.417", "Al 3.181 1.838 34.417", "Al 1.589 4.594 34.417", "N -0.002 1.838 36.317", "N -1.593 4.594 36.317", "N 3.181 1.838 36.317", "N 1.589 4.594 36.317", "Al 1.589 0.919 36.889", "Al -0.002 3.676 36.889", "Al 4.772 0.919 36.889", "Al 3.181 3.676 36.889", "N 1.589 0.919 38.789", "N -0.002 3.676 38.789", "N 4.772 0.919 38.789", "N 3.181 3.676 38.789", "Al -0.002 1.838 39.362", "Al -1.593 4.594 39.362", "Al 3.181 1.838 39.362", "Al 1.589 4.594 39.362", "N -0.002 1.838 41.262", "N -1.593 4.594 41.262", "N 3.181 1.838 41.262", "N 1.589 4.594 41.262", "Al 1.589 0.919 41.834", "Al -0.002 3.676 41.834", "Al 4.772 0.919 41.834", "Al 3.181 3.676 41.834", "N 1.590 0.919 43.734", "N -0.002 3.676 43.734", "N 4.773 0.919 43.734", "N 3.181 3.676 43.734", "Al -0.002 1.838 44.305", "Al -1.593 4.595 44.305", "Al 3.181 1.838 44.305", "Al 1.590 4.595 44.305"]}, "notes_on_the_results": {"warnings": ["Inside AlN, the lowest site is a distorted one only at the higher density, and the lower density's values take an undistorted one.", "The clean cell has a built-in field, so its band edges are followed to the boundary, and in r²SCAN its offsets change by 0.11 eV for each Å by which that is placed differently.", "In r²SCAN the segregation energy from AlN changes by −0.39 eV at the lower density, so the main value isn't a lone dopant's."]}, "run_times": ["r²SCAN relaxation in our DFT code, 10 runs (144 atoms): 68 to 236 s each on 16 vCPUs (AMD EPYC).", "search of the dopant's sites with the learned potential PET-MAD (144 atoms): 208 s on 16 vCPUs (AMD EPYC).", "r²SCAN single point in our DFT code, 21 runs (4 to 144 atoms): 5 to 334 s each on 16 vCPUs (AMD EPYC, Intel Xeon).", "HSE06 single point in our DFT code, 8 runs (4 to 144 atoms): 8 to 205 s each on 16 vCPUs (AMD EPYC).", "HSE06 single point in our DFT code, 4 runs (144 atoms): 88 to 179 s each on 32 vCPUs (AMD EPYC).", "r²SCAN relaxation in our DFT code, 5 runs (576 atoms): 143 to 671 s each on 32 vCPUs (AMD EPYC).", "r²SCAN single point in our DFT code, 5 runs (576 atoms): 258 to 657 s each on 32 vCPUs (AMD EPYC).", "r²SCAN band edges of a bulk crystal in our DFT code, 4 runs (4 atoms): 4 to 8 s each on 16 vCPUs (AMD EPYC).", "HSE06 band edges of a bulk crystal in our DFT code, 2 runs (4 atoms): 8 to 10 s each on 16 vCPUs (AMD EPYC)."]}